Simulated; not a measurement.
{"formula": "Rb2AgBiF6", "space_group": "P2_1/c", "property": "effective masses", "method": {"name": "r²SCAN without spin–orbit coupling or phonons, as the bare bands' conductivity masses, averaged over each edge's carriers at 300 K", "program": "The DFT code and BoltzTraP2 26.3.1", "known_error": "Without spin–orbit coupling, masses in compounds of Tl, Pb, Bi, Po or At can be far off, and in our tests on two lead chalcogenides were about four times the measured ones or more."}, "notes": ["A carrier's mass is the harmonic mean over directions.", "The distance to the next band is the least at one k-point, among the states within 0.1 eV of the edge.", "Spin–orbit coupling on its heavy atoms can change the masses markedly.", "Coordinates of k are in the reciprocal axes of the conventional cell.", "The remaining notes are on the crystal's structure and ground state.", "r²SCAN puts Cu's and Ag's filled d levels too high, so such a compound's gap is typically 1 to 2 eV too narrow, and can close.", "With spin–orbit coupling a gap in r²SCAN is usually too narrow, so it needn't be nearer the real one than the gap without."], "structure": {"cell": {"a": 6.435, "b": 6.572, "c": 11.108, "beta": 124.84}, "sites": [["Rb", "4e", 0.2376, 0.0422, 0.7489], ["Ag", "2a", 0, 0, 0], ["Bi", "2d", 0.5, 0, 0.5], ["F", "4e", 0.1809, 0.1995, 0.4619], ["F", "4e", 0.258, 0.7223, 0.4558], ["F", "4e", 0.3376, 0.0275, 0.2587]], "relaxed_in": "r²SCAN", "starting_structure": "a calculated one from the Open Quantum Materials Database"}, "values": {"electron_mass_mₑ": 0.85, "electron_masses_by_direction_mₑ": {"at 14° from [10−1]": 0.77, "at 21° from [101]": 0.86, "along b": 0.95}, "electron_density_of_states_mass_mₑ": 1.5, "effective_density_of_conduction_states_at_300_K_per_cm3": 4.7e+19, "conduction_bottom_at": "zone-boundary point k = (0, 0.5, 0.5)", "distance_to_the_next_conduction_band_eV": 0.0, "hole_mass_mₑ": 1.2, "hole_masses_by_direction_mₑ": {"normal to the ab plane": 0.75, "along b": 1.6, "along a": 1.6}, "hole_density_of_states_mass_mₑ": 1.6, "effective_density_of_valence_states_at_300_K_per_cm3": 5.3e+19, "valence_top_at": "Γ", "distance_to_the_next_valence_band_eV": 0.0}, "ground_state": {"method": "r²SCAN", "program": "dft", "energy_above_hull_meV_per_atom": 37, "magnetic_order": "none"}, "notes_on_the_results": {"notes": ["Two bands meet at the conduction bottom, to within 5 meV."]}, "run_times": {"this_property": ["r²SCAN single point with band energies, 6 runs (20 atoms, 24 k-points): from 12 s (bands at 48 k-points) to 39 s (bands at 320 k-points) on 16 vCPUs (Intel Xeon), summing to 2.5 min.", "BoltzTraP2, band interpolation and Boltzmann transport (20 atoms, 4 bands, 591 irreducible k-points): 19 s on 4 vCPUs (AMD EPYC).", "Together these used 40 vCPU-minutes."]}}